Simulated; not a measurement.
{"formula": "WCrRhIr", "space_group": "Pmmm", "property": "magnetic moments under pressure", "method": {"name": "r²SCAN, from cells of slightly less and more volume with the shape and atoms relaxed, at 0 K", "program": "dft", "known_error": "In our tests of r²SCAN on three strongly magnetic metals, the net moment's fall with pressure was within 12% of the measured one in two of them, but three times too small in YFe₂, and in 29 crystals whose d ln m/d ln V was 1 or more, another meta-GGA found no magnetic order in half, and typically differed by a factor of two in the rest."}, "notes": ["The values leave out spin–orbit coupling.", "The remaining notes are on the crystal's structure and ground state.", "r²SCAN puts the magnetic metals Cr, Fe and Co too low in energy beside many of their compounds, so one that has been made can seem unstable, most of all where that element is among its competing phases.", "r²SCAN can give a metal moments that are too large, or that the real one lacks, and can choose the wrong order."], "structure": {"cell": {"a": 3.781, "b": 3.83, "c": 3.863}, "sites": [["W", "1a", 0, 0, 0], ["Cr", "1g", 0, 0.5, 0.5], ["Rh", "1d", 0.5, 0, 0.5], ["Ir", "1f", 0.5, 0.5, 0]], "relaxed_in": "r²SCAN", "starting_structure": "a calculated one from the Alexandria database"}, "values": {"log_moment_slope_with_log_volume": 2.96, "hydrostatic_bulk_modulus_GPa": 282}, "ground_state": {"method": "r²SCAN", "program": "dft", "energy_above_hull_meV_per_atom": 65, "magnetic_order": "antiferromagnetic"}, "notes_on_the_results": {"notes": ["With 2% less and more volume (steps of 0.02 in ln V), and the shape and atoms relaxed, in the same magnetic order, the pressure changes by +5.92 and −5.35 GPa, which is a bulk modulus of 282 GPa. Each 1% of volume changes a by 0.26%, b by 0.33% and c by 0.41%.", "The integral of the spin density's size, which is 0.64 μB per atom, changes by −5.94% when squeezed and by +5.92% when stretched, so d ln m/d ln V is 2.96."]}, "run_times": {"this_property": ["r²SCAN relaxation in a fixed cell, 6 runs (8 atoms, 9×9×9 k-mesh, spin-polarised, 1 step): 11 to 18 s each on 16 vCPUs (Intel Xeon), summing to 87 s."]}}